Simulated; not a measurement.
{"formula": "Pd2S3", "space_group": "Pmmn", "property": "refractive index and optical absorption", "method": {"name": "r²SCAN+rVV10 by independent particles, moved to HSE06's gap, without excitons, local fields, phonons or spin–orbit coupling", "program": "dft", "known_error": "In our tests on 54 crystals with direct gaps over 1.2 eV, it missed the refractive index measured below the gap by 3% on average, while Abbe numbers were about a quarter too high, and absorption near the edge was often only half the measured."}, "notes": ["The onsets share the error of HSE06's gap. In our tests on nine compounds of Pd, Pt or Ir without moments, none an oxide, fluoride or chloride, HSE06 missed the measured gap by 0.3 eV on average, either way."], "caution": "Some of these results are doubtful; see the notes after them.", "structure": {"origin_choice": 2, "cell": {"a": 5.713, "b": 5.791, "c": 6.409}, "sites": [["Pd", "4c", 0, 0, 0], ["S", "2a", 0.25, 0.25, 0.2001], ["S", "4e", 0.25, 0.0701, 0.7194]], "relaxed_in": "r²SCAN+rVV10", "starting_structure": "a calculated one from the Open Quantum Materials Database"}, "values": {"refractive_index_at_long_wavelengths": 3.12, "electronic_permittivity": 9.74, "refractive_index_at_589_nm": 4.32, "refractive_index_at_589_nm_by_polarisation": {"along a": 4.21, "along b": 5.17, "along c": 3.42}, "birefringence_at_long_wavelengths": 0.53, "birefringence_at_589_nm": 1.751, "abbe_number": null, "onset_of_direct_absorption_at_1_per_μm_eV": 1.91, "onset_above_band_gap_eV": 0.83, "onset_of_direct_absorption_at_10_per_μm_eV": 2.16, "direct_absorption_at_589_nm_per_μm": 5.8, "efficiency_of_an_ideal_solar_cell_0.5_μm_thick_by_direct_absorption_percent": 15.1}, "ground_state": {"method": "r²SCAN+rVV10", "program": "dft", "energy_above_hull_meV_per_atom": 85, "magnetic_order": "none"}, "notes_on_the_results": {"notes": ["Every transition is moved up by 0.65 eV, which makes the least direct gap 1.22 eV, as in HSE06. The band gap in HSE06 is 1.07 eV, and without phonons nothing is absorbed between the two.", "The transition across r²SCAN+rVV10's least direct gap, at Γ, is forbidden or nearly so: its Kane energy 2|p|²/m is under 0.01 eV. The first transition at that point whose mean Kane energy is 1 eV or more lies 0.99 eV higher.", "Direct absorption that is under 1 per μm, but can still matter in a thick piece, begins at the least direct gap of 1.22 eV.", "Some polarisation reaches 1 per μm at 1.59 eV, and at 1.96 eV all of them do, a spread of 0.37 eV. By axis, it is first reached at 1.82 eV along a, 1.59 eV along b and 1.91 eV along c. In between, the strongest absorption falls back to 0.64 per μm, at 1.72 eV.", "Up to 8 eV, the mean ε₂, smoothed, has a peak of 15 at 3.1 eV.", "Light of 589 nm lies above the direct gap, so the index there is the real part of a complex one, which we haven't tested and which can change fast with the wavelength. The mean index doesn't rise from 656 nm to 486, where it is 3.82 and 3.79, so it has no Abbe number.", "Sunlight (AM1.5G) offers 44.7 mA/cm² above the band gap of 1.07 eV, of which a film 500 nm thick on a mirror, with no reflection at its front, absorbs 21.4 by direct transitions. With only the radiative loss of a perfect absorber with that gap, a film's efficiency would be 15.1%. That is as uncertain as the absorption near the edge.", "The shift exceeds the gap that it corrects, so the strength of the absorption near the edge is uncertain. Local fields would lower the index and the absorption most for light polarised perpendicular to its layers. In our tests on four layered semiconductors, that index less the one within the layers was 0.2 to 0.6 too high, so a large birefringence may be half the real one, and a small one many times too small or of the wrong sign.", "The remaining notes are on the crystal's structure and ground state.", "In r²SCAN+rVV10, a gap as narrow as this crystal's is often half the real one, or less."]}, "run_times": {"this_property": ["HSE06 single point with band energies (10 atoms, 5×5×5 k-mesh, bands at 6 k-points): 20 s on 16 vCPUs (AMD EPYC).", "r²SCAN+rVV10 single point with independent-particle optics, 2 runs (10 atoms, 150 k-points): 41 s (1 k-point for the optics, 35 empty bands) and 6.6 min (61 empty bands) on 4 vCPUs.", "Together these used 34 vCPU-minutes."]}}